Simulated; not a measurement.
{"formula": "ScMg2Sn", "space_group": "P4/mmm", "property": "electric field gradients and quadrupole couplings", "method": {"name": "r²SCAN", "program": "dft", "known_error": "In our tests on 74 crystals, 83 quadrupole couplings of various elements lay typically 10% from the measured ones, and within 25% four times in five, though small ones can be far off."}, "notes": ["The gradients are for atoms at rest. Vzz is the tensor's principal value of largest size. A coupling is the size of eQVzz/h, for the isotope's tabulated quadrupole moment Q (Stone, IAEA, INDC(NDS)-0833, 2021).", "Spin–orbit coupling is left out, which can move the gradients at and beside Sn. In our tests it moved some heavy elements' by next to nothing, and Bi's in Bi₂Se₃ by over half."], "caution": "Some of these results are doubtful; see the notes after them.", "structure": {"cell": {"a": 4.357, "c": 4.566}, "sites": [["Sc", "1a", 0, 0, 0], ["Mg", "2e", 0, 0.5, 0.5], ["Sn", "1c", 0.5, 0.5, 0]], "relaxed_in": "r²SCAN", "starting_structure": "a calculated one from the Open Quantum Materials Database"}, "values": {"sites": {"Sc": {"Vzz_1e21_V_per_m2": -0.07, "asymmetry": 0.0, "Vzz_axis": "along c", "isotope": "45Sc", "quadrupole_coupling_size_MHz": 0.346, "highest_NQR_line_MHz": 0.074}, "Mg": {"Vzz_1e21_V_per_m2": -1.1, "asymmetry": 0.68, "isotope": "25Mg", "quadrupole_coupling_size_MHz": 5.28, "highest_NQR_line_MHz": 1.47}, "Sn": {"Vzz_1e21_V_per_m2": 12.9, "asymmetry": 0.0}}}, "ground_state": {"method": "r²SCAN", "program": "dft", "energy_above_hull_meV_per_atom": 0, "magnetic_order": "none"}, "notes_on_the_results": {"notes": ["At Sc, a coarser mesh of k-points changes the gradient by 12%.", "At Mg and Sn, a coarser mesh of k-points may change the gradient by up to a quarter, or by 0.04 × 10²¹ V/m² where it is small."]}, "run_times": {"this_property": ["r²SCAN single point with electric field gradients (4 atoms, 11,016 k-points): 16 s on 16 vCPUs (AMD EPYC).", "r²SCAN single point with electric field gradients (4 atoms, 4,394 k-points): 22 s on 4 vCPUs (AMD EPYC).", "Together these used 5.7 vCPU-minutes."]}}